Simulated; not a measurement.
{"formula": "BaAg6Sn2", "space_group": "P4/mmm", "property": "band gap", "method": {"name": "HSE06, without phonons or spin–orbit coupling", "program": "dft", "known_error": "In our tests HSE06 closed several narrow gaps, of up to 0.3 eV, and an optical one of 0.75 eV. A zero can also be false where the real crystal has a lower symmetry."}, "structure": {"cell": {"a": 4.802, "c": 8.921}, "sites": [["Ba", "1a", 0, 0, 0], ["Ag", "1b", 0, 0, 0.5], ["Ag", "1d", 0.5, 0.5, 0.5], ["Ag", "4i", 0, 0.5, 0.3268], ["Sn", "2h", 0.5, 0.5, 0.1637]], "relaxed_in": "r²SCAN", "starting_structure": "a calculated one from the Alexandria database"}, "values": {"band_gap_eV": 0.0, "band_gap_with_spin_orbit_eV": null}, "ground_state": {"method": "r²SCAN", "program": "dft", "energy_above_hull_meV_per_atom": 34, "band_gap_eV": 0.0, "band_gap_with_spin_orbit_eV": 0.0, "magnetic_order": "none"}, "notes_on_the_results": {"notes": ["HSE06 with spin–orbit coupling wasn't run, since so plain a metal would have no gap with it either."]}, "run_times": {"this_property": ["HSE06 single point with band energies (9 atoms, 64 k-points, bands at 6 k-points): 27 s on 16 vCPUs (AMD EPYC)."]}}